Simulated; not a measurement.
{"formula": "NaUSb2S6", "space_group": "R3", "property": "magnetic ground state among collinear orders", "method": {"name": "r²SCAN+rVV10", "program": "dft", "known_error": "On compounds of Ce, Yb and the actinides in our tests, it told rightly whether a magnet has a net moment or is an antiferromagnet in 29 of 41, and gave moments to 30 of 43 that have no magnetic order. Its competing phases and elements may have used any of our builds. Put on one zero, their energies agreed within 0.13 meV per atom in nine of ten, but about one magnetic run in fifty ended in another state."}, "notes": ["The moments are spins alone, and a site's is that within a sphere whose radius is about 0.4 of its atom's shortest bond.", "A label such as S1 counts that element's sites, in the structure's order.", "The values with spin–orbit coupling rest on a further run, with no atom moved and the spins started along c. All the others leave it out. A small change in an actinide's spin doesn't show that the coupling matters little.", "A partly filled 5f shell has several states in r²SCAN, and a calculation can end in one that is up to 0.1 eV per atom above the lowest, with another gap and another ranking of the magnetic orders.", "The moments on uranium are the spins alone, without the orbital moment, which opposes the spin and is usually as large or larger. The real moments on uranium, and their order, may be quite different, or they may vanish.", "r²SCAN puts the filled 5f levels of uranium too high and the empty ones too low, so the real gap may be much wider than r²SCAN's.", "With spin–orbit coupling a gap in r²SCAN+rVV10 is usually too narrow, so it needn't be nearer the real one than the gap without."], "caution": "Some of these results are doubtful; see the notes after them.", "structure": {"cell": {"a": 7.02, "c": 18.357}, "sites": [["Na", "3a", 0, 0, 0], ["U", "3a", 0, 0, 0.4839], ["Sb", "3a", 0, 0, 0.302], ["Sb", "3a", 0, 0, 0.8092], ["S", "9b", 0.0005, 0.2835, 0.3897], ["S", "9b", 0.0541, 0.7059, 0.5556]], "relaxed_in": "r²SCAN+rVV10", "starting_structure": "a calculated one from the Alexandria database"}, "values": {"magnetic_order": "ferromagnetic", "kind_of_order_is_decided_in_this_method": false, "net_moment_μB_per_formula_unit": 1.0, "magnetisation_T": 0.045, "site_moments_μB": {"U": 1.21, "S1": -0.06, "S2": -0.04}, "with_spin_orbit": {"sizes_of_spin_moments_μB": {"U": 1.09}, "net_spin_moment_μB_per_formula_unit": 0.93}, "without_it_on_the_same_k_points": {"sizes_of_spin_moments_μB": {"U": 1.21}, "net_spin_moment_μB_per_formula_unit": 1.0}, "list_of_orders": [{"order": "parallel spins", "energy_meV_per_magnetic_atom": 0}, {"order": "spins opposed in 2/3 of the U–U pairs at 7.02 Å and 1/3 at 7.34 Å", "energy_meV_per_magnetic_atom": 0.2}, {"order": "spins opposed in none of the U–U pairs at 7.02 Å and all at 7.34 Å", "energy_meV_per_magnetic_atom": 0.2}, {"order": "spins opposed in 2/3 of the U–U pairs at 7.02 Å and 2/3 at 7.34 Å", "energy_meV_per_magnetic_atom": 0.4}]}, "ground_state": {"method": "r²SCAN+rVV10", "program": "dft", "energy_above_hull_meV_per_atom": 83}, "notes_on_the_results": {"notes": ["By their coarse meshes of k-points, the list's energies can be several meV off.", "The magnetic order is undecided, since the lowest states are too close to rank with confidence. One of them has opposed spins and no net moment, and the values are for another. The spins lie 7.0 Å or more apart and hardly couple, so they would be paramagnetic at all but the lowest temperatures.", "This is the lowest state found from five collinear starts. The list's distances and energies, per U, are from rougher runs with fewer k-points, on the structure relaxed from parallel spins. With the full k-points, and relaxed only where that promised a gain, the best other state lies 0.2 meV per U higher. The gap depends on the order: in r²SCAN+rVV10 and on the same k-points, another state, with opposed spins and no net moment, has a gap that is 0.06 eV wider. The list leaves out the state without moments, which lies at +638."]}}